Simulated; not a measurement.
{"formula": "In2Ta3Se6", "space_group": "P-6m2", "property": "plasma frequency and Fermi velocity", "method": {"name": "r²SCAN+rVV10", "program": "The DFT code and BoltzTraP2 26.3.1", "known_error": "In our tests on 28 metals, its plasma frequencies missed the measured ones by 13% in the median and were mostly too high, most of all in the magnets Fe and FeSn, at 1.7 and 2.6 times the measured."}, "notes": ["BoltzTraP2 interpolated the bands from 80 irreducible k-points. The sums over the Fermi surface are at 300 K, without spin–orbit coupling. The plasma frequency is Drude's, unscreened. All electrons are taken to have one mean free path λ, which isn't calculated. Correlations that make electrons heavier are left out."], "caution": "The crystal's structure or ground state is in some doubt; see the notes after the results.", "values": {"plasma_frequency_eV": 1.87, "rms_fermi_velocity_1e5_m_per_s": 3.23, "resistivity_times_mean_free_path_1e-16_ohm_m2": 47.7, "lowest_plasma_frequency_eV": 1.25, "highest_plasma_frequency_eV": 2.11, "resistivity_times_mean_free_path_along_best_axis_1e-16_ohm_m2": 37.6, "resistivity_times_mean_free_path_along_worst_axis_1e-16_ohm_m2": 103}, "structure": {"cell": {"a": 3.461, "c": 23.899}, "sites": [["In", "2g", 0, 0, 0.1802], ["Ta", "1a", 0, 0, 0], ["Ta", "2g", 0, 0, 0.3553], ["Se", "2h", "1/3", "2/3", 0.0695], ["Se", "2h", "1/3", "2/3", 0.2853], ["Se", "2h", "1/3", "2/3", 0.4239]], "relaxed_in": "r²SCAN+rVV10", "starting_structure": "a calculated one from the Materials Project"}, "ground_state": {"method": "r²SCAN+rVV10", "program": "dft", "energy_above_hull_meV_per_atom": 17, "magnetic_order": "none"}, "notes_on_the_results": {"notes": ["The plasma frequency is 2.11 eV in the ab plane and 1.25 along c, with a root mean square of 1.87. On their own k-mesh, these sums have 0.29 states per eV and atom at the Fermi level.", "The resistivity times λ is 37.6 × 10⁻¹⁶ Ω m² in the ab plane and 103 along c, with a harmonic mean of 47.7.", "The remaining notes are on the crystal's structure and ground state.", "The crystal's relaxation moved far from the starting structure.", "Another structure of this formula, one built by analogy with a form of In₂Ta₃S₆, in space group R32, lies 14 meV per atom below the crystal."]}, "run_times": {"this_property": ["r²SCAN+rVV10 single point with band energies, 3 runs (11 atoms, 242 k-points): from 14 s (bands at 48 k-points) to 29 s (bands at 320 k-points) on 16 vCPUs, summing to 72 s.", "BoltzTraP2, band interpolation and Boltzmann transport, 2 runs (11 atoms, 5 bands): 3 s (48 irreducible k-points) and 3 s (80 irreducible k-points) on 4 vCPUs (AMD EPYC).", "Together these used 20 vCPU-minutes."]}}